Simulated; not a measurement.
{"formula": "Sr5Sn2P6", "space_group": "Pbam", "property": "spin–orbit splittings at the band edges", "method": {"name": "r²SCAN with spin–orbit coupling", "program": "dft", "known_error": "In our tests on 11 semiconductors with no atom heavier than tellurium, r²SCAN's split-off energies were typically 5% under the measured ones (in Carrier and Wei, arXiv:cond-mat/0403409), while its gaps are usually too narrow, and its spin splittings have had only one test against measurement (Sakano et al., arXiv:1205.3005)."}, "notes": ["The bands, and so the gap, were made self-consistent with spin–orbit coupling, with no atom moved.", "The crystal has an inversion, which with time reversal keeps every level twofold, so no band's spins are split.", "Coordinates of k are in the reciprocal axes of the conventional cell.", "The remaining notes are on the crystal's structure and ground state.", "A crystal with this formula and space group has been made, but this one began from another, predicted structure, and needn't have the same arrangement of atoms."], "caution": "The crystal's structure or ground state is in some doubt; see the notes after the results.", "structure": {"cell": {"a": 11.664, "b": 14.408, "c": 4.137}, "sites": [["Sr", "2a", 0, 0, 0], ["Sr", "4g", 0.0741, 0.2476, 0], ["Sr", "4g", 0.1595, 0.5064, 0], ["Sn", "4h", 0.1755, 0.7183, 0.5], ["P", "4g", 0.1793, 0.8285, 0], ["P", "4h", 0.0064, 0.613, 0.5], ["P", "4h", 0.1602, 0.0997, 0.5]], "relaxed_in": "r²SCAN+rVV10", "starting_structure": "a calculated one from the Alexandria database"}, "values": {"r²SCAN_gap_without_the_coupling_eV": 0.4, "r²SCAN_gap_with_the_coupling_eV": 0.4, "valence_top_at": "near k = (0.38, 0.42, 0)", "conduction_bottom_at": "Γ", "valence_spin_splitting_meV": 0, "valence_spin_splitting_coefficient_α_eV_Å": 0, "conduction_spin_splitting_meV": 0, "conduction_spin_splitting_coefficient_α_eV_Å": 0}, "ground_state": {"method": "r²SCAN+rVV10", "program": "dft", "energy_above_hull_meV_per_atom": 13, "magnetic_order": "none"}, "notes_on_the_results": {"notes": ["Without the coupling, neither edge is a threefold level that lies clear of the other bands, so no split-off energy is given.", "The remaining notes are on the crystal's structure and ground state.", "The crystal lies 13 meV per atom above another structure of this formula, one from the Materials Project in space group Pbam too but with its atoms arranged differently.", "In r²SCAN+rVV10, a gap as narrow as this crystal's is often half the real one, or less."]}, "run_times": {"this_property": ["r²SCAN single point (26 atoms, 12 k-points): 16 s on 4 vCPUs (AMD EPYC).", "r²SCAN single point (26 atoms, 56 k-points): 14 s on 16 vCPUs (AMD EPYC).", "r²SCAN single point with band energies, 3 runs (26 atoms, 40 k-points): from 14 s (bands at 21 k-points) to 27 s (bands at 64 k-points) on 16 vCPUs (AMD EPYC), summing to 57 s.", "r²SCAN+SOC single point with band energies (26 atoms, 24 k-points, with a search for the band edges over many further k-points): 35 s on 16 vCPUs (AMD EPYC).", "Together these used 29 vCPU-minutes."]}}